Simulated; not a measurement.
{"material": "amorphous Zn₆₆In₁₇W₁₇ oxide", "family": "amorphous oxide semiconductors", "design": {"base": "Zn", "second": "In", "second_percent": 17, "third": "W", "third_percent": 17, "fourth": null, "fourth_percent": 0}, "nominal_atomic_percent": {"In": 7.01, "O": 58.76, "W": 7.01, "Zn": 27.22}, "method": "The learned potential PET-MAD-S 1.6 cooled 6 melts of about 100 atoms (starting temperature 2300 to 2600 K) at 50 to 57 K/ps, with its pressure corrected to DFT's, to 45% of their starting temperature, and then to 300 K in a few ps. r²SCAN+rVV10 then relaxed each glass's atoms and volume at 0 K. Springs kept the hot anions from pairing. So fast a quench leaves more disorder than a real glass has, and the composition may really crystallise or unmix. VASP then calculated the cells in r²SCAN+rVV10 at one k-point, without spin. A cell counts as relaxed if no force is over 0.15 eV/Å. A learned potential proposes how the ions follow a strain or a field, and directions in which it slides are pinned. That can leave one cell's modulus a fifth too high. The moduli are Voigt's averages, an upper bound. Neighbours are counted within 1.32 times the cation's usual distance to its three nearest anions, and their means are over the cations. The mean bond length averages each kind of bond's median. The formation energy is from the elements' crystals and molecules, whose runs had their own cutoff and k-meshes, with no correction. The electrons' responses are plain r²SCAN's. ε∞ is from our DFT code, by perturbation theory on a 3×3×3 mesh, with the cells as VASP had relaxed them. The ions' part of κ is VASP's, with Born charges from a finite field at one k-point. The spectrum is VASP's, of independent electrons on a 3×3×3 mesh, with the empty bands raised by HSE06's shift. Tauc's line is fitted where α is 30,000 to 200,000 per cm, and no gap is given where it ends well below the cells' lowest transitions. The index is at 633 nm, from our DFT code's ε∞, with that spectrum's dispersion.", "check_against_measurements": {"summary": "Against measurements on dense films and bulk glasses of oxides and oxynitrides, this method's mean error, and its root-mean-square error in a change, were: density 1% low and 5% (45 cases); Young's modulus 18% low and 21% (29 cases); index 1% high and 3% (34 cases); dielectric constant κ 3% low and 37% (76 cases); Tauc gap 13% low and 23% (31 cases, and 1 with no value). Over amorphous materials of all sorts, they were 1% high and 2% for 50 bond lengths, and 1% high and 13% for 53 coordination numbers. No formation energy or thermal conductivity was compared. Those cases had ε∞ from VASP's finite field at one k-point, so the index and κ with our DFT code's ε∞ haven't been compared with measurements.", "properties": {"density": {"bar": "met", "least_change_taken_as_resolved": "12%"}, "Young's modulus": {"bar": "missed, with an error in a change of 21% (23% among films), against a bar of 11% and 64% for predicting no change", "least_change_taken_as_resolved": "26%"}, "refractive index": {"bar": "missed, with an error in a change of 4.1% among films, against a bar of 3.5% and 19% for predicting no change", "least_change_taken_as_resolved": "7%"}, "dielectric constant κ": {"bar": "missed, with an error in a change of 37% (45% among films), against a bar of 15% and 90% for predicting no change", "least_change_taken_as_resolved": "57%"}, "mean bond length": {"bar": "missed, with an error in a change of 2.7% among films, against a bar of 2% and 22% for predicting no change", "least_change_taken_as_resolved": "4%"}, "mean coordination number": {"bar": "missed, with an error in a change of 13% (15% among films), against a bar of 10% and 69% for predicting no change", "least_change_taken_as_resolved": "17%"}}}, "density_g_per_cm3": {"mean": 6.253, "standard_error": 0.064, "cells": 6}, "youngs_modulus_gpa": {"mean": 87.304, "standard_error": 5.015, "cells": 6}, "refractive_index": {"mean": 2.093, "standard_error": 0.018, "cells": 4}, "static_dielectric_constant": {"mean": 15.053, "standard_error": 0.674, "cells": 4}, "tauc_gap_ev": {"mean": 3.201, "standard_error": 0.085, "cells": 4}, "mean_coordination": {"mean": 4.669, "standard_error": 0.033, "cells": 6}, "mean_bond_length_angstrom": {"mean": 1.995, "standard_error": 0.004, "cells": 6}, "formation_energy_ev_per_atom": {"mean": -1.797, "standard_error": 0.007, "cells": 6}, "reuss_lower_bound_on_youngs_modulus_gpa": 82.887, "neighbours": {"In": {"O": {"number": 5.619, "median_distance_angstrom": 2.149}}, "O": {"In": {"number": 0.669, "median_distance_angstrom": 2.149}, "W": {"number": 0.615, "median_distance_angstrom": 1.842}, "Zn": {"number": 1.997, "median_distance_angstrom": 1.99}}, "W": {"O": {"number": 5.167, "median_distance_angstrom": 1.842}}, "Zn": {"O": {"number": 4.299, "median_distance_angstrom": 1.99}}}, "spectrum": {"note": "Near and below the gap it includes the defect states that so fast a quench leaves.", "photon_energy_ev": [2.2, 2.7, 3.2, 3.7, 4.2, 4.7, 5.2, 5.7, 6.2], "epsilon_2": [0.0, 0.0, 0.028, 0.296, 0.877, 1.65, 2.376, 3.09, 3.408]}, "notes_on_the_results": {"remarks": ["HSE06's highest filled and lowest empty levels at Γ, which may be a defect's, lie 3.17, 3.15, 3.25, 3.23 eV apart in the cells. It puts the six levels on each side of the gap 1.17 eV further apart, on average, than r²SCAN does.", "Tauc's line is fitted to the cells' mean r²SCAN spectrum of independent electrons, raised by that much, where α is 30,000 to 200,000 cm⁻¹. α first reaches 10,000 cm⁻¹ at 3.50 eV and 100,000 cm⁻¹ at 4.40 eV.", "The cells' own indices are 2.108, 2.048, 2.133, 2.082, and those cells' mean density is 6.295 g/cm³."]}, "run_times": ["r²SCAN response to a field in our DFT code, 4 runs (97 to 104 atoms): 28 to 32 s each on one H100."]}